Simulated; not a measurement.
{"formula": "SrNi2Ge2", "space_group": "I4/mmm", "property": "orbital make-up of the electronic states", "method": {"name": "r²SCAN, with Löwdin's projections of the states", "program": "our DFT code", "known_error": "In our tests on 61 crystals, our DFT code and VASP agreed within 0.05 eV on a centre and 1 point on a share nine times in ten, but another choice of orbitals often changes a share by 10 to 60% of itself, and typically moves a centre by 0.1 eV, or by 0.3 for an early metal's d and 0.7 for a metal's p."}, "notes": ["Our DFT code projects the states on free atoms' orbitals, made orthogonal by Löwdin's method, and our own script averages over energy, so counts and shares are approximate.", "A shell's centre is the mean energy of the middle 80% of its filled states, over all its element's atoms, and its marks are the means around their 10% and 90% points. Its count includes its share of the bonds, so a formally empty shell has one too.", "Energies are from the Fermi level, and states are counted down to −12 eV, or −17 for Ge 4s and Ge 4p. A shell may have gaps between its marks, so its centre is a mean and needn't be a level. Weight in a distant band can pull a mark far out, and the centre too.", "Densities of states are of both spins, and are converged to about 5%, except beside narrow peaks and in dips. Those at the Fermi level are averaged over about 0.1 eV, so beside a steep edge they take in its tail.", "The rest of the states lies in shells that aren't named, such as most elements' outer s, or in no orbital, as between the atoms. Most metals' empty p shells aren't projected on, so their neighbours' counts and shares take in part of that weight.", "The empty d shell of Sr is projected on for the shares, and not for the counts.", "The d shell of Sr is wide enough to take in part of the neighbours' states, so its weight at the Fermi level can be too high."], "values": {"filled_shells": {"Ni 3d": {"electrons_per_atom": 8.9, "centre_eV": -2.06, "lower_mark_eV": -3.4, "upper_mark_eV": -0.9}, "Ge 4s": {"electrons_per_atom": 1.6, "centre_eV": -8.92, "lower_mark_eV": -10.3, "upper_mark_eV": -4.5}, "Ge 4p": {"electrons_per_atom": 3.3, "centre_eV": -3.09, "lower_mark_eV": -5.1, "upper_mark_eV": -0.7}}, "states_at_the_fermi_level_per_eV_per_atom": 0.59, "mean_states_per_eV_per_atom_in_ranges_from_the_fermi_level": {"−1.5 to 0 eV": 0.67, "−0.3 to 0 eV": 0.61, "0 to 0.3 eV": 0.57, "0 to 1.5 eV": 0.41}, "shares_at_the_fermi_level_percent": {"Ni 3d": 47, "Ge 4p": 29, "Sr 4d": 14, "Ge 4s": 3, "the rest": 7}, "states_at_the_fermi_level_per_eV_per_atom_of_its_element": {"Sr 4d": 0.41, "Ni 3d": 0.69, "Ge 4s": 0.044, "Ge 4p": 0.43}}, "structure": {"cell": {"a": 4.15, "c": 10.358}, "sites": [["Sr", "2a", 0, 0, 0], ["Ni", "4d", 0, 0.5, 0.25], ["Ge", "4e", 0, 0, 0.357]], "relaxed_in": "r²SCAN", "starting_structure": "a calculated one from the Materials Project"}, "ground_state": {"method": "r²SCAN", "program": "our DFT code", "energy_above_hull_meV_per_atom": 0, "magnetic_order": "none"}, "notes_on_the_results": {"notes": ["Within 1.5 eV of the Fermi level the density of states, per eV and atom and averaged over about 0.1 eV, is highest (1.95) at the lower end of that range. Within 1.5 eV of the Fermi level it is lowest (0.27) at the upper end of that range."]}, "run_times": {"this_property": ["Our DFT code, r²SCAN single point with density of states, 2 runs (5 atoms, 9×9×9 k-mesh, 17×17×17 k-mesh for the density of states): 22 s each on 4 vCPUs (AMD EPYC).", "Of these, the runs added for the analysis of the shells used 88 vCPU-seconds.", "Of these, the runs added for the analysis of the Fermi level used 88 vCPU-seconds."]}}